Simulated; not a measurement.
{"formula": "KMnInBr4", "space_group": "P2_1/m", "property": "relaxed structure and formation energy", "method": {"name": "r²SCAN+U+rVV10 (U = 1.7 eV on Mn)", "program": "dft", "known_error": "On oxides and halides with a U in our tests, it missed measured formation enthalpies by 0.03 eV per atom and volumes by 2% on average. Its competing phases and elements may have used any of our builds. Put on one zero, their energies agreed within 0.13 meV per atom in nine of ten, but about one magnetic run in fifty ended in another state."}, "notes": ["A learned potential took the relaxation's first steps, and DFT finished it. No distortion of lower symmetry was looked for, except any that an order of spins or orbitals brings, so the crystal may be unstable against one.", "The hull is built from a list of measured and predicted phases of these elements, in the same method. Most of those were relaxed by a learned potential and then loosely by DFT, which in a few left the potential's cell as it was.", "The energies of the metals with a U, and of O₂, F₂ and Cl₂, each have a shift that is fitted to measured formation enthalpies.", "A label such as Br1 counts that element's sites, in the structure's order.", "The formation energy is relative to bcc K, Mn's fitted energy, fcc In and solid Br₂.", "Our list of phases has no other structure of this formula, so none was compared.", "Its gap is called direct or indirect in the zone of the magnetic cell, which is twice as large as the crystal's primitive cell and folds its bands.", "In our tests on five chlorides and bromides, the gap in r²SCAN with a U was up to 1.5 eV too narrow.", "r²SCAN+U+rVV10 can choose the wrong magnetic order, or give one to a crystal that really has none."], "values": {"formation_energy_eV_per_atom": -1.273, "energy_above_hull_meV_per_atom": 62, "band_gap_eV": 3.51, "gap_is_direct": false, "least_direct_gap_eV": 3.62, "density_g_per_cm3": 3.8, "volume_Å3_per_atom": 32.97, "magnetic_order": "antiferromagnetic", "kind_of_order_is_decided_in_this_method": true, "net_moment_μB_per_formula_unit": 0.0, "dimensions_of_bonding": 3, "is_polar": false, "nearest_neighbours_Å": {"Mn–Br": 2.49, "In–Br": 3.25, "K–Br": 3.27}, "neighbours": {"K": "8 Br (6 at 3.27 to 3.36 and 2 at 3.91 Å) and 2 Mn at 3.88 and 3.95 Å [1 more Br at 4.50 Å]", "Mn": "4 Br (1 at 2.49, 1 at 2.50 and 2 at 2.51 Å) [MnBr₄ tetrahedron, angles 98 to 115°]", "In": "8 Br (6 at 3.25 to 3.40 and 2 at 3.85 Å)", "Br1": "1 Mn at 2.49 Å, 3 In (1 at 3.25 and 2 at 3.85 Å) and 1 K at 3.27 Å", "Br2": "1 Mn at 2.50 Å, 3 K (1 at 3.30 and 2 at 3.91 Å) and 1 In at 3.33 Å", "Br3": "1 Mn at 2.51 Å, 2 K at 3.33 and 3.36 Å and 2 In at 3.33 and 3.40 Å"}, "shortest_distances_of_other_pairs_Å": {"Mn–In": 3.99}, "lowest_mixture_of_other_formulas": [{"formula": "KMnBr3", "space_group": "Pnma", "share_of_atoms": 0.714, "formation_energy_eV_per_atom": -1.572, "structure_is_from": "the Materials Project"}, {"formula": "InBr", "space_group": "Cmcm", "share_of_atoms": 0.286, "formation_energy_eV_per_atom": -0.741, "structure_is_from": "the Materials Project"}], "energy_above_that_mixture_meV_per_atom": 62}, "structure": {"cell": {"a": 7.42, "b": 7.351, "c": 8.907, "beta": 108.17}, "sites": [["K", "2e", 0.2251, 0.25, 0.0557], ["Mn", "2e", 0.7751, 0.25, 0.2026], ["In", "2e", 0.2577, 0.25, 0.5623], ["Br", "2e", 0.5801, 0.25, 0.3847], ["Br", "2e", 0.5879, 0.25, 0.9157], ["Br", "4f", -0.0095, 0.0072, 0.7396]], "relaxed_in": "r²SCAN+U+rVV10 (U = 1.7 eV on Mn)", "before_relaxation": {"source": "a calculated one from the Alexandria database", "space_group": "P2_1/m", "cell": {"a": 7.611, "b": 7.632, "c": 9.098, "beta": 108.1}, "sites": [["K", "2e", 0.2189, 0.25, 0.0551], ["Mn", "2e", 0.7668, 0.25, 0.2014], ["In", "2e", 0.258, 0.25, 0.5672], ["Br", "2e", 0.5725, 0.25, 0.3751], ["Br", "2e", 0.5852, 0.25, 0.9219], ["Br", "4f", 0.0089, 0.0012, 0.7397]]}}, "notes_on_the_results": {"notes": ["The lowest orders that were compared lie within 1 meV per magnetic atom of each other, so in this method the crystal would order only below about 10 K, if at all, unless other pairs of spins couple more strongly.", "Through its 4 Br, Mn shares edges with 3 In, and corners with 2 In. Through its 8 Br, In shares edges with 3 Mn and 4 In, and corners with 2 Mn and 2 In. That count leaves out K.", "Occupations of the d shells' natural orbitals, out of 1 for each spin, with U = 1.7 eV on Mn: Mn, majority 1.00 × 2, 0.99 × 3 and minority 0.08 × 2, 0.07, 0.04 × 2."]}, "run_times": {"relaxation_and_ground_state": ["The learned potential PET-OMat, first guess at the structure, which DFT may not use (14 atoms): 7 s on 4 vCPUs (Intel Xeon).", "r²SCAN+U+rVV10 single point, 11 runs (spin-polarised): from 7 s (14 atoms, 3×3×3 k-mesh, light settings) to 14 s (28 atoms, 12 k-points, light settings) on 16 vCPUs (Intel Xeon), summing to 2.0 min.", "r²SCAN+U+rVV10 single point, 3 runs (14 atoms, 24 k-points, spin-polarised, light settings): 20 s each on 4 vCPUs (Intel Xeon), summing to 60 s.", "r²SCAN+U+rVV10 relaxation, 4 runs (spin-polarised): from 18 s (14 atoms, 90 k-points, 2 steps) to 52 s (28 atoms, 45 k-points, 2 steps) on 16 vCPUs (Intel Xeon), summing to 2.0 min.", "r²SCAN+U+rVV10 single point with band energies, 3 runs (28 atoms, 45 k-points, spin-polarised): from 48 s (bands at 30 k-points) to 2.0 min (bands at 29 k-points) on 16 vCPUs, summing to 4.2 min.", "Together these used 2.2 vCPU-hours."]}}